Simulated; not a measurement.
{"material": "Pb(111) on MgSiN₂(010) (β-NaFeO₂ structure)", "family": "metal films on covalent crystals", "design": {"metal": "Pb(111)", "substrate": "MgSiN2(010)"}, "interface": "Pb(111) on MgSiN₂(010) (β-NaFeO₂ structure)", "metal_structure": "fcc", "model": "A clean film on a clean face, at 0 K. It is strained to a common cell with at least six of its atoms to a layer, and never to a smaller one or a multiple of that, even where the two lattices match, so it usually meets the face at many different sites. The work of adhesion is the work to part them, or twice the metal's surface energy if that is less. The contact angle follows from it by the Young–Dupré equation.", "method": "r²SCAN+rVV10 with PAW at 450 eV, in the DFT code. The learned potential PET-MAD searched for the face's reconstruction and the film's placing, and DFT relaxed the lowest that it found, with the ceramic's lower half held and the film's outer layers rigid. There is no dipole correction. Each material's crystal and surface energy, and an insulator's band edges, were calculated once beforehand, and aren't among this design's timed runs.", "check_against_measurements": {"summary": "This method failed its check. The work of adhesion was compared with published wetting, mostly read at second hand. Nearly all is of liquid drops, whose works were divided by 0.78, the median ratio of the liquids' measured tensions to the calculated surface energies. On 27 pairs, changes were 0.65 J/m² off, where 0.45 was allowed and predicting none gives 0.61, and the values were 0.7 J/m² too high on average, perhaps because the measured faces were oxidised. Changes of metal on one crystal were 0.44 off, against 0.70, and changes of crystal 0.92, against 0.36. The angle was not scored, and the height and the barrier are unchecked. Only six of the listed crystals were compared, and no film of Sb, Bi or a compound.", "properties": {}}, "work_of_adhesion_J_per_m2": 0.54, "work_to_part_J_per_m2": 0.54, "work_to_part_before_sides_relax_J_per_m2": 0.86, "work_to_part_by_PET_MAD_J_per_m2": 0.27, "given_back_as_sides_relax_J_per_m2": {"film": 0.17, "ceramic": 0.15}, "contact_angle_degrees": 81, "metal_surface_energy_J_per_m2": 0.47, "ceramic_surface_energy_mean_of_both_faces_J_per_m2": 2.35, "first_layer_above_highest_ceramic_atom_angstrom": 2.57, "first_layer_to_nearest_ceramic_atom": {"Pb–N": {"least_angstrom": 2.48, "mean_angstrom": 3.08, "film_atoms": 10, "film_atoms_near_the_least": 4, "near_means_within_angstrom": 0.35}, "Pb–Si": {"least_angstrom": 2.97, "mean_angstrom": 3.63, "film_atoms": 10, "film_atoms_near_the_least": 3, "near_means_within_angstrom": 0.35}, "Pb–Mg": {"least_angstrom": 3.1, "mean_angstrom": 3.48, "film_atoms": 10, "film_atoms_near_the_least": 6, "near_means_within_angstrom": 0.35}}, "in_the_top_angstrom_of_a_cell_of_the_bare_face": "2 N, 1 Mg and 1 Si", "area_angstrom2": 104.8, "film_principal_strains": [0.0466, -0.0576], "angle_as_laid_between_film_shortest_in_plane_bond_and_face_shortest_repeat_degrees": 8.6, "k_mesh": [4, 2, 1], "electron_barrier_with_HSE06_edges_eV": 2.79, "ceramic_HSE06_gap_on_its_mesh_eV": 5.58, "barrier_range_over_the_middle_atoms_eV": 0.29, "barrier_definition": "The bulk's HSE06 conduction edge, lined up on the electrostatic potential at the slab's middle atoms, less the slab's r²SCAN+rVV10 Fermi level. The range is the span of those atoms' line-ups. That span is between single sites of a thin, relaxed slab, and isn't the mean's error. In 173 test designs the innermost atoms alone moved the mean by at most about 0.25 eV.", "bulk_HSE06_and_r2SCAN_edges_seconds_on_16_CPUs": 57, "crystals": ["MgSiN₂ is indexed in Pna21, with a = 5.263 Å, b = 6.444 Å, c = 4.979 Å, as DFT relaxed it. It started from the Materials Project's entry mp-3677, which PET-MAD relaxed first."], "structure_relaxed_by_PET_MAD": {"cell_angstrom": [[4.979, 5.263, 0.0], [-9.957, 10.526, 0.0], [0.0, 0.0, 34.116]], "elements": ["N", "N", "N", "N", "Si", "Si", "Si", "Si", "Mg", "Mg", "Mg", "Mg", "N", "N", "N", "N", "N", "N", "N", "N", "Mg", "Mg", "Mg", "Mg", "Si", "Si", "Si", "Si", "N", "N", "N", "N", "N", "N", "N", "N", "Si", "Si", "Si", "Si", "Mg", "Mg", "Mg", "Mg", "N", "N", "N", "N", "N", "N", "N", "N", "Mg", "Mg", "Mg", "Mg", "Si", "Si", "Si", "Si", "N", "N", "N", "N", "N", "N", "N", "N", "Si", "Si", "Si", "Si", "Mg", "Mg", "Mg", "Mg", "N", "N", "N", "N", "N", "N", "N", "N", "Mg", "Mg", "Mg", "Mg", "Si", "Si", "Si", "Si", "N", "N", "N", "N", "N", "N", "N", "N", "Si", "Si", "Si", "Si", "Mg", "Mg", "Mg", "Mg", "N", "N", "N", "N", "N", "N", "N", "N", "Mg", "Mg", "Mg", "Mg", "Si", "Si", "Si", "Si", "N", "N", "N", "N", "Pb", "Pb", "Pb", "Pb", "Pb", "Pb", "Pb", "Pb", "Pb", "Pb", "Pb", "Pb", "Pb", "Pb", "Pb", "Pb", "Pb", "Pb", "Pb", "Pb", "Pb", "Pb", "Pb", "Pb", "Pb", "Pb", "Pb", "Pb", "Pb", "Pb", "Pb", "Pb", "Pb", "Pb", "Pb", "Pb", "Pb", "Pb", "Pb", "Pb"], "positions_angstrom": [[-2.961, 8.417, 5.5], [-7.94, 8.417, 5.5], [2.018, 3.154, 5.5], [-2.961, 3.154, 5.5], [-2.408, 9.874, 5.992], [-7.386, 9.874, 5.992], [2.571, 4.611, 5.992], [-2.408, 4.611, 5.992], [-0.007, 8.346, 5.652], [-4.986, 8.346, 5.652], [-4.986, 13.61, 5.652], [-0.007, 3.083, 5.652], [-0.783, 10.244, 5.897], [-5.761, 10.244, 5.897], [4.196, 4.98, 5.897], [-0.783, 4.98, 5.897], [-3.268, 5.535, 7.119], [-3.268, 10.798, 7.119], [-8.246, 10.798, 7.119], [1.711, 5.535, 7.119], [-2.54, 7.409, 7.232], [-2.54, 12.672, 7.232], [-7.518, 12.672, 7.232], [2.439, 7.409, 7.232], [-5.001, 5.637, 7.292], [-5.001, 10.9, 7.292], [-0.022, 0.374, 7.292], [-0.022, 5.637, 7.292], [-0.446, 7.321, 7.475], [-5.424, 7.321, 7.475], [-5.424, 12.584, 7.475], [-0.446, 2.058, 7.475], [-0.446, 9.952, 8.716], [-5.425, 9.952, 8.716], [-5.425, 15.215, 8.716], [-0.446, 4.689, 8.716], [-4.976, 8.259, 8.892], [-4.976, 13.522, 8.892], [0.003, 2.996, 8.892], [0.003, 8.259, 8.892], [-2.556, 10.072, 8.953], [-7.534, 10.072, 8.953], [2.423, 4.809, 8.953], [-2.556, 4.809, 8.953], [-3.245, 8.138, 9.087], [-3.245, 13.401, 9.087], [1.733, 2.875, 9.087], [1.733, 8.138, 9.087], [-0.759, 7.638, 10.322], [-5.738, 7.638, 10.322], [-5.738, 12.901, 10.322], [-0.759, 2.374, 10.322], [-0.06, 5.708, 10.502], [-5.038, 5.708, 10.502], [-5.038, 10.971, 10.502], [-0.06, 0.445, 10.502], [-2.489, 7.524, 10.52], [-2.489, 12.787, 10.52], [-7.467, 12.787, 10.52], [2.49, 7.524, 10.52], [-2.935, 5.836, 10.713], [-2.935, 11.1, 10.713], [-7.914, 11.1, 10.713], [2.043, 5.836, 10.713], [-2.93, 8.468, 11.94], [-7.908, 8.473, 11.93], [2.048, 3.211, 11.928], [-2.944, 3.217, 11.922], [-2.491, 10.156, 12.141], [-7.461, 10.16, 12.129], [2.493, 4.895, 12.124], [-2.494, 4.9, 12.132], [-0.075, 8.343, 12.138], [-5.037, 8.334, 12.143], [-5.036, 13.601, 12.135], [-0.056, 3.087, 12.126], [-0.765, 10.282, 12.348], [-5.732, 10.271, 12.34], [4.22, 5.004, 12.331], [-0.766, 5.016, 12.329], [-3.253, 5.509, 13.574], [-3.244, 10.756, 13.594], [-8.219, 10.784, 13.555], [1.73, 5.52, 13.552], [-2.568, 7.452, 13.741], [-2.55, 12.71, 13.688], [-7.515, 12.706, 13.694], [2.42, 7.455, 13.672], [-4.982, 5.628, 13.781], [-4.975, 10.884, 13.774], [0.012, 0.382, 13.743], [0.0, 5.635, 13.752], [-0.447, 7.33, 13.945], [-5.414, 7.326, 13.964], [-5.408, 12.585, 13.948], [-0.451, 2.069, 13.911], [-0.448, 9.96, 15.217], [-5.43, 9.938, 15.198], [-5.386, 15.248, 15.177], [-0.44, 4.684, 15.166], [-5.002, 8.253, 15.4], [-4.995, 13.558, 15.355], [-0.003, 3.003, 15.328], [-0.024, 8.268, 15.37], [-2.577, 10.025, 15.472], [-7.534, 10.111, 15.411], [2.468, 4.772, 15.35], [-2.517, 4.794, 15.392], [-3.279, 8.12, 15.643], [-3.255, 13.467, 15.528], [1.719, 2.891, 15.502], [1.718, 8.167, 15.537], [-0.754, 7.606, 16.768], [-5.791, 7.553, 16.783], [-5.754, 12.972, 16.763], [-0.761, 2.314, 16.725], [-0.016, 5.711, 16.963], [-4.938, 5.668, 17.074], [-5.178, 11.029, 16.983], [0.033, 0.417, 17.063], [-2.411, 7.334, 16.9], [-2.448, 12.531, 16.654], [-7.437, 12.758, 16.87], [2.593, 7.235, 16.629], [-2.874, 5.731, 17.177], [-3.113, 11.118, 17.188], [-7.834, 11.129, 17.188], [2.027, 5.767, 17.109], [5.739, 12.255, 19.985], [2.945, 10.064, 19.295], [-0.254, 10.232, 20.111], [2.212, 13.22, 19.783], [-1.091, 13.525, 19.882], [-4.964, 14.102, 19.831], [1.544, 16.404, 19.661], [-2.511, 16.393, 19.598], [4.21, 6.89, 20.055], [6.843, 9.265, 19.046], [7.335, 11.268, 22.773], [4.906, 8.689, 22.688], [1.381, 9.165, 22.777], [3.773, 11.785, 22.645], [0.369, 12.352, 22.695], [-3.105, 12.91, 22.744], [2.829, 14.971, 22.78], [-0.659, 15.509, 22.765], [-4.215, 15.976, 22.746], [-1.669, 18.632, 22.591], [4.213, 4.886, 25.756], [6.702, 7.518, 25.756], [3.217, 8.044, 25.756], [5.706, 10.676, 25.756], [2.221, 11.202, 25.756], [-1.264, 11.728, 25.756], [4.711, 13.834, 25.756], [1.226, 14.36, 25.756], [-2.26, 14.886, 25.756], [0.23, 17.518, 25.756], [6.204, 12.606, 28.616], [3.715, 9.974, 28.616], [0.23, 10.5, 28.616], [2.719, 13.132, 28.616], [-0.766, 13.658, 28.616], [-4.251, 14.185, 28.616], [1.724, 16.29, 28.616], [-1.762, 16.816, 28.616], [4.711, 6.816, 28.616], [7.2, 9.448, 28.616]]}, "structure_relaxed_by_DFT": {"cell_angstrom": [[4.979, 5.263, 0.0], [-9.957, 10.526, 0.0], [0.0, 0.0, 34.116]], "elements": ["N", "N", "N", "N", "Si", "Si", "Si", "Si", "Mg", "Mg", "Mg", "Mg", "N", "N", "N", "N", "N", "N", "N", "N", "Mg", "Mg", "Mg", "Mg", "Si", "Si", "Si", "Si", "N", "N", "N", "N", "N", "N", "N", "N", "Si", "Si", "Si", "Si", "Mg", "Mg", "Mg", "Mg", "N", "N", "N", "N", "N", "N", "N", "N", "Mg", "Mg", "Mg", "Mg", "Si", "Si", "Si", "Si", "N", "N", "N", "N", "N", "N", "N", "N", "Si", "Si", "Si", "Si", "Mg", "Mg", "Mg", "Mg", "N", "N", "N", "N", "N", "N", "N", "N", "Mg", "Mg", "Mg", "Mg", "Si", "Si", "Si", "Si", "N", "N", "N", "N", "N", "N", "N", "N", "Si", "Si", "Si", "Si", "Mg", "Mg", "Mg", "Mg", "N", "N", "N", "N", "N", "N", "N", "N", "Mg", "Mg", "Mg", "Mg", "Si", "Si", "Si", "Si", "N", "N", "N", "N", "Pb", "Pb", "Pb", "Pb", "Pb", "Pb", "Pb", "Pb", "Pb", "Pb", "Pb", "Pb", "Pb", "Pb", "Pb", "Pb", "Pb", "Pb", "Pb", "Pb", "Pb", "Pb", "Pb", "Pb", "Pb", "Pb", "Pb", "Pb", "Pb", "Pb", "Pb", "Pb", "Pb", "Pb", "Pb", "Pb", "Pb", "Pb", "Pb", "Pb"], "positions_angstrom": [[-2.961, 8.417, 5.5], [-7.94, 8.417, 5.5], [2.018, 3.154, 5.5], [-2.961, 3.154, 5.5], [-2.408, 9.874, 5.992], [-7.386, 9.874, 5.992], [2.571, 4.611, 5.992], [-2.408, 4.611, 5.992], [-0.007, 8.346, 5.652], [-4.986, 8.346, 5.652], [-4.986, 13.61, 5.652], [-0.007, 3.083, 5.652], [-0.783, 10.244, 5.897], [-5.761, 10.244, 5.897], [4.196, 4.98, 5.897], [-0.783, 4.98, 5.897], [-3.268, 5.535, 7.119], [-3.268, 10.798, 7.119], [-8.246, 10.798, 7.119], [1.711, 5.535, 7.119], [-2.54, 7.409, 7.232], [-2.54, 12.672, 7.232], [-7.518, 12.672, 7.232], [2.439, 7.409, 7.232], [-5.001, 5.637, 7.292], [-5.001, 10.9, 7.292], [-0.022, 0.374, 7.292], [-0.022, 5.637, 7.292], [-0.446, 7.321, 7.475], [-5.424, 7.321, 7.475], [-5.424, 12.584, 7.475], [-0.446, 2.058, 7.475], [-0.446, 9.952, 8.716], [-5.425, 9.952, 8.716], [-5.425, 15.215, 8.716], [-0.446, 4.689, 8.716], [-4.976, 8.259, 8.892], [-4.976, 13.522, 8.892], [0.003, 2.996, 8.892], [0.003, 8.259, 8.892], [-2.556, 10.072, 8.953], [-7.534, 10.072, 8.953], [2.423, 4.809, 8.953], [-2.556, 4.809, 8.953], [-3.245, 8.138, 9.087], [-3.245, 13.401, 9.087], [1.733, 2.875, 9.087], [1.733, 8.138, 9.087], [-0.759, 7.638, 10.322], [-5.738, 7.638, 10.322], [-5.738, 12.901, 10.322], [-0.759, 2.374, 10.322], [-0.06, 5.708, 10.502], [-5.038, 5.708, 10.502], [-5.038, 10.971, 10.502], [-0.06, 0.445, 10.502], [-2.489, 7.524, 10.52], [-2.489, 12.787, 10.52], [-7.467, 12.787, 10.52], [2.49, 7.524, 10.52], [-2.935, 5.836, 10.713], [-2.935, 11.1, 10.713], [-7.914, 11.1, 10.713], [2.043, 5.836, 10.713], [-2.932, 8.468, 11.936], [-7.909, 8.473, 11.928], [2.047, 3.209, 11.927], [-2.944, 3.213, 11.923], [-2.488, 10.158, 12.141], [-7.459, 10.161, 12.13], [2.494, 4.896, 12.127], [-2.493, 4.898, 12.132], [-0.071, 8.344, 12.137], [-5.036, 8.339, 12.139], [-5.033, 13.605, 12.132], [-0.054, 3.088, 12.127], [-0.76, 10.278, 12.335], [-5.728, 10.272, 12.329], [4.223, 5.006, 12.322], [-0.763, 5.014, 12.321], [-3.252, 5.512, 13.566], [-3.238, 10.766, 13.584], [-8.215, 10.791, 13.549], [1.73, 5.524, 13.548], [-2.566, 7.453, 13.736], [-2.55, 12.715, 13.7], [-7.51, 12.71, 13.704], [2.423, 7.454, 13.687], [-4.983, 5.631, 13.771], [-4.971, 10.893, 13.763], [0.013, 0.386, 13.738], [-0.002, 5.636, 13.749], [-0.447, 7.331, 13.932], [-5.412, 7.329, 13.942], [-5.401, 12.593, 13.928], [-0.448, 2.072, 13.901], [-0.456, 9.961, 15.198], [-5.433, 9.948, 15.177], [-5.393, 15.252, 15.162], [-0.458, 4.686, 15.153], [-5.009, 8.262, 15.379], [-4.991, 13.562, 15.346], [-0.008, 3.004, 15.324], [-0.028, 8.27, 15.362], [-2.572, 10.043, 15.458], [-7.52, 10.114, 15.4], [2.468, 4.78, 15.342], [-2.535, 4.787, 15.384], [-3.282, 8.145, 15.608], [-3.252, 13.479, 15.522], [1.715, 2.906, 15.501], [1.711, 8.162, 15.54], [-0.768, 7.603, 16.749], [-5.788, 7.563, 16.752], [-5.747, 12.961, 16.74], [-0.765, 2.304, 16.708], [-0.046, 5.695, 16.966], [-4.972, 5.671, 17.068], [-5.168, 11.011, 16.988], [0.051, 0.419, 17.042], [-2.418, 7.318, 16.831], [-2.454, 12.558, 16.681], [-7.427, 12.762, 16.863], [2.577, 7.262, 16.68], [-2.907, 5.747, 17.148], [-3.092, 11.112, 17.161], [-7.833, 11.135, 17.162], [2.008, 5.76, 17.08], [5.782, 12.428, 19.953], [2.973, 10.039, 19.32], [-0.231, 10.331, 20.095], [2.313, 13.175, 19.863], [-1.066, 13.589, 19.862], [-4.745, 14.122, 19.882], [1.5, 16.334, 19.67], [-2.461, 16.487, 19.613], [4.253, 6.917, 20.009], [7.02, 9.47, 19.036], [7.399, 11.367, 22.645], [5.037, 8.719, 22.632], [1.468, 9.248, 22.718], [3.899, 11.765, 22.652], [0.447, 12.426, 22.609], [-2.952, 12.913, 22.706], [2.85, 14.957, 22.706], [-0.582, 15.574, 22.796], [-4.125, 16.014, 22.701], [-1.485, 18.715, 22.665], [4.102, 4.834, 25.573], [6.592, 7.466, 25.573], [3.107, 7.992, 25.573], [5.596, 10.624, 25.573], [2.111, 11.15, 25.573], [-1.374, 11.676, 25.573], [4.6, 13.781, 25.573], [1.115, 14.308, 25.573], [-2.37, 14.834, 25.573], [0.12, 17.466, 25.573], [6.094, 12.553, 28.433], [3.605, 9.922, 28.433], [0.12, 10.448, 28.433], [2.609, 13.08, 28.433], [-0.876, 13.606, 28.433], [-4.361, 14.132, 28.433], [1.613, 16.238, 28.433], [-1.872, 16.764, 28.433], [4.6, 6.764, 28.433], [7.09, 9.395, 28.433]]}, "run_times": ["search of a film's placings with PET-MAD (168 atoms): 97 s on 16 vCPUs (AMD EPYC).", "r²SCAN+rVV10 relaxation of a slab, 5 runs (40 to 168 atoms): 122 to 654 s each on 16 vCPUs (Intel Xeon).", "r²SCAN+rVV10 levels of a slab (168 atoms): 276 s on 16 vCPUs (Intel Xeon)."]}